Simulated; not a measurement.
{"film": "Ni2Si", "face": "δ-Ni₂Si(100)", "precursor": "Ni(Me-amd)2", "co_reactants": ["SiH4"], "abbreviations": {"HMe-amd": "N,N'-dimethylacetamidine, C4H10N2", "Me-amd": "N,N'-dimethylacetamidinate, C4H9N2"}, "about": "A calculated cycle of thermal atomic layer deposition (ALD), in growth on one face of the film itself, so it says nothing of nucleation on another material. Its values are calculated, and use a measurement only where they say so. The precursor and the process may never have been tried, and volatility wasn't calculated. * marks an adsorbed species, (g) a gas and (s) a solid. Formulas show which atoms are joined, and no multiple bonds.", "caveat": "In rev-vdW-DF2's tests of this slab with Cl, CO and an adatom, a finer k-mesh than the energies' moved an energy of adsorption by up to 0.007 eV (0.5%), a wider cell (where the site was the same) by 0.009 eV (0.7%), and more held layers by 0.07 eV (5.0%), where the percentages are of those energies' mean size. The film is taken to be this form of the crystal, though it may grow in another, or be amorphous.", "series": ["Thermal ALD on δ-Ni₂Si(100) with SiH4, in which the metal's precursor changes", "Thermal ALD on δ-Ni₂Si(100) from Ni(Me-amd)2, in which the co-reactant changes", "Thermal ALD from Ni(Me-amd)2 and SiH4, in which the film or its face changes"], "conditions": "Ni(Me-amd)2 at 10 Pa for 2 s, then SiH4 at 100 Pa for 10 s, each followed by 5 s in vacuum.", "method": {"slab": "The slab was cut from the crystal at rev-vdW-DF2's lattice (a = 5.016, b = 3.715, c = 7.040 Å), and is 6.9 Å thick, with its lowest 44% of atoms held and Ni outermost. In rev-vdW-DF2 it had the lowest surface energy, by only 1 to 3%, of 57 endings of 9 low-index faces that aren't polar, each in its smallest cell, at chemical potentials midway between those of the film's equilibria with its two neighbouring solids.", "dft": "Plane-wave PAW DFT in our DFT code. Each adsorbed fragment and each step was calculated alone on a slab about 11 to 14 Å wide. Learned potentials proposed poses and paths, and rev-vdW-DF2 gave the structures and the adsorbates' harmonic vibrations. r²SCAN+rVV10, optB88-vdW and RPBE are single points on those. optB88-vdW is close kin to rev-vdW-DF2, so their agreement shows little. RPBE has no dispersion, and can leave a molecule unbound on those structures, which acts as a false barrier to its landing, so its kinetics means little for bulky precursors.", "network": "The steps were listed by rule: the loss of each ligand, the scissions of small fragments, chosen transfers of H and of ligands, and the ways to volatile products. A step outside that list may be faster. A metal complex or silane that any of our cycles doses is taken only in the pose in which it lands, even where a step makes it on the face. Some have a form that is lower by 0.2 to about 2 eV, so such a step can be far too slow. A larger ligand breaks down only by the one or two routes that a rough search with the learned potential PET-MAD found easiest, and takes H in one order. That choice matters: for one Ru precursor, adding other cycles' carbon fragments cut the growth 7 to 600 times, and the precursor's own deposition thousands of times.", "rates": "Harmonic transition-state theory, on the adsorbates' own modes less a saddle's lowest, with those under 50 cm⁻¹ raised to that, and ideal gases with their full entropy. There's no tunnelling, and equivalent paths count once. Diffusion and a molecule's landing in its adsorbed state are assumed to have no barrier. An atom joins or leaves a solid, with no barrier, as a bare adatom. On a flat face a lone one usually lies well above the solid, so the last ligand may leave more easily at a real step or island. A metal atom can also do so with one of the face's O, as at a kink, and in a further run with one halogen. Either can give etching, which may or may not be real. Where DFT's layers of a compound film's own elements, or of Al or Zn, gather into islands, atoms also pass straight between those and the solids, which can speed etching as well as growth, though a step's values are a lone adatom's. Other atoms first have to leave theirs.", "simulation": "Our own mean-field rate equations, with 15 sites a nm² and nothing fitted to measurements, ran from the clean face for up to 100 cycles. Residues can go on building up for thousands, so even a growth that isn't marked as still changing may later fall, or stop. By-products never return, one with a metal, Si or B but no C or H leaves no faster than its vapour pressure in that functional allows (where it isn't also a reactant, and the calculated solids and 100 Pa of O2 can make it up; RPBE's is often many powers of ten above the others', and can give false etching), and the face keeps its structure. In a cycle, residues stay on top and block the face, and a solid that their chemical potentials favour is only noted. The precursor was also run by itself, on the steps that all its cycles on this face share, and once more with its metal's carbides, nitrides, oxides and phosphides free to grow and one atomic layer of the film within reach. Any carbon of its own can also become graphite, with no barrier, in a third such run, and in no other. In those three its own O, and its N except on a nitride, are crowded as its other fragments are. No other solid has a surface of its own, so the model can miss the growth of an oxide that ends a real window. The cycles ended sooner only where they repeated exactly, or were very slow to integrate. Any others are marked as still changing if their deposit varied by over 5% plus 0.005 atoms a nm² in the last 30, unless they swing. A swing's mean can depend on the time steps. The metal and each calculated compound of the film's two elements can grow, with no barrier to nucleation or to mixing, though a bare metal atom reaches a compound only through its pure solid, and one atomic layer of the earlier film can react in each cycle, or in the whole of a reactant's run by itself. Many windows rest on that depth. Si or B that nothing takes up stays adsorbed, so its dose limits itself by assumption. Bare foreign adatoms that are under 1e-20 a site name no solid, unless the face also holds islands of them, or bare carbon chains.", "crowding": "A fragment's binding weakens as in DFT's layers of it, or of one with the same two or more atoms other than H, and steeply beyond the densest, which a small cell can make too sharp for a large ligand. Any other, and NH3, is raised by the layer's spreading pressure times its van der Waals footprint, and if it's volatile by at most its binding. Any attraction in DFT's layers is left out, unless single atoms gather into islands. A gas with a calculated vapour pressure counts as volatile above 1e-4 Pa, a sharp switch that can itself start or stop the growth. Only this cycle's own layers lend their curves, so another cycle on this face may crowd the same fragment differently. A molecule that may lie on top of the layer takes almost no room, so one that evaporates slowly can pile up past a layer. A metal complex's saddle is raised as its reactants are, and any other by the mean of its two sides. There are no hydrogen bonds between unlike species, so NH3 and H2O are hindered too much. In 5678 of our rev-vdW-DF2 calculations of a fragment or a saddle in a layer of another, made after this rule was chosen, the mean rise was 0.52 eV, and 0.80 eV by this rule, whose mean error was 0.50 eV (77% of the rises' mean size). 40% of those layers were of O, CO, Cl or F, and 75% on pure metals. A full layer can jam, since a step's products need their whole size in it, which can give a false lack of growth. Growth can be very sensitive to those sizes: making one residue 7% smaller cut one cycle's a hundredfold, and giving fragments that differ only in H their own sizes, in place of one, moved some onsets by over 200 K, in several functionals alike. The model also assumes that H crowds only H, that bare metal atoms crowd only each other, that a co-reactant's own O, N, halogen, Si, B, Al or Zn species crowd only each other (but for O beside a halide or oxide precursor), and that all the rest crowd each other. In DFT's layers those groups do crowd each other. The assumption stands in for a real layer's defects and for reactions on top of it, so the groups' amounts can add up to more than a real face holds. One further run has a single group. Where a layer was calculated in two cells, and its lone fragment binds more strongly in the wider one than in the narrower, that gain is left out, as is any smaller repulsion."}, "checks_against_measurements": ["This model missed our pass mark against published processes (70% of each outcome right, and temperatures within 50 K, better than guessing their median and 75% in order). So did an earlier version, whose cases guided its changes. It ran at its own doses, on flat faces, and is fitted to no case, but wasn't built blind to any. Growth counted, self-limited or not, at any temperature that the paper tried, unless one foreign solid stayed favoured. The figures are rev-vdW-DF2's. Its new cases are too few for a pass. Of 6 processes that grew the metal, it grew it in 3, but all of those are just old cases with one more dose. In 6 that grew an oxide or a nitride, it grew no metal, but nothing else either. For 7 precursors, its temperatures of decomposition were a mean 219 K from the published ones (42% of the absolute temperature; +162 K with its sign), or 120 K (23%; +40 K) if their carbon can become graphite, against 85 K for guessing their median. Many of the published ones are only upper bounds, and one is disputed. On the old cases, which are no test of the changes, it grew the metal in 19 of the 24 that did (RPBE in 4, and rev-vdW-DF2 in 2 if every adsorbate crowds every other), and wrongly in 3 of the 11 that didn't. It was off by 78 K (16%; +58 K) in 18 lowest reported temperatures of growth, against 47 K for guessing, and by 267 K (50%; +255 K) in 8 of decomposition, or 126 K (24%; +37 K) with graphite, against 86 K. Temperatures outside 50 to 650 °C count as those ends, and without graphite 9 of the 15 precursors didn't decompose below 650 °C. Most of the processes that grew the metal burn the ligands of Ru, Rh or Ir, and none confirms the model's growth from a chloride, or of a silicide or an aluminide.", "Against the tabulated enthalpies of 26 whole reactions of 12 precursors (halides, carbonyls and RuO₄), for each molecule of precursor, the mean absolute error was 1.57 eV (47% of the mean size) in rev-vdW-DF2, 1.59 (47%) in r²SCAN+rVV10, 1.94 (57%) in optB88-vdW and 1.76 (52%) in RPBE. Every one was too far uphill in every method, so the methods' spread doesn't show this error. VASP repeated three of them in all but RPBE, and was a further 0.05 to 0.36 eV uphill (2% to 13% of the error). In rev-vdW-DF2, 93 differences between them of over 0.3 eV (5.1 on average) were 15% off, and 95% had the right sign. So rev-vdW-DF2 missed our pass mark (0.5 eV and 15%). For 3 that burn two precursors' ligands, the mean absolute error was 5.53 eV (8.9% of the mean size) in rev-vdW-DF2, 4.46 (7.1%) in r²SCAN+rVV10, 5.67 (9.1%) in optB88-vdW and 4.88 (7.8%) in RPBE. So rev-vdW-DF2 missed our pass mark (the same).", "Against 15 barriers of small molecules on Ru, Rh, Ir and NiAl, derived from measurements (three are those of functionals that match molecular beams, one of them RPBE), the mean absolute error was 0.41 eV (46% of the mean size) in rev-vdW-DF2, 0.50 (55%) in r²SCAN+rVV10, 0.35 (39%) in optB88-vdW and 0.16 (18%) in RPBE. On average rev-vdW-DF2 put the 7 from the gas 0.56 eV (77%) too low, the 5 splittings on the surface 0.29 eV (31%) too low and the 3 recombinations 0.28 eV (22%) too high. In rev-vdW-DF2, 29 differences between them of over 0.2 eV (0.87 on average) were 58% off, and 86% had the right sign. So rev-vdW-DF2 missed our pass mark (0.2 eV and 25%, with differences under 50% off and 85% right in sign). RPBE met it. Trends between faces are barely tested. No measured case had a halogen, a precursor or a large ligand, or was on Mo or a silicide.", "Against 9 binding energies of H, O and small molecules on Ru, Rh and Ir, derived from measurements, the mean absolute error was 0.33 eV (29% of the mean size) in rev-vdW-DF2, 0.49 (43%) in r²SCAN+rVV10, 0.33 (29%) in optB88-vdW and 0.29 (25%) in RPBE. In rev-vdW-DF2, all of them were too strong. RPBE's error is mostly that of NH₃ and two alkanes, which it binds too weakly or not at all. In rev-vdW-DF2, 7 differences between them of over 0.2 eV (0.61 on average) were 25% off, and 100% had the right sign. So rev-vdW-DF2 missed our pass mark (0.2 eV and 25%, with differences under 50% off and 85% right in sign). Trends between faces are barely tested. No measured case had a halogen, a precursor or a large ligand, or was on Mo or a compound."], "this_network": {"fragments": 61, "steps": {"with a saddle": 89, "with no saddle on their lowest proposed path": 2, "with an estimated top": 1}, "layers": 16}, "how_steps_are_given": "Each functional's list is the reaction energy and the barrier (electronic, in eV), and log10 of the rate constant per second at 200, 300 and 400 °C. All are for the bare face, and count from reactants that lie apart, so crowding changes them. A rate is the constant times each reactant's coverage, and a landing's is for one site at its dose's pressure. The bonds and the prefactor are rev-vdW-DF2's, and the prefactor goes with the electronic barrier at 300 °C. The lists of fastest steps rank only scissions, chosen transfers and desorption, and not additions or most other reverse steps, which may be faster.", "cycle": {"simulation": "rev-vdW-DF2's at 50 °C", "outcome": "unlimited growth, off the film's composition", "its last cycle's balance for each Ni atom, to two figures, without traces but with side reactions, which an endless supply of gas can make huge": "Ni(Me-amd)2(g) + 2 SiH4(g) → NiSi2(s) + 2 CH3NC(CH3)NCH2(g) + 5 H2(g)", "doubt": "For its gases to leave at 50 °C, the model's crowding has to weaken their binding: CH3NC(CH3)NCH2's by at least 1.4 eV. On a real face they may stay, or react in another way.", "route": "One closed route along that cycle's net flows, for one unit of NiSi2. Others run beside it, so its net reaction needn't be the balance.", "net": {"reaction": "Ni(Me-amd)2(g) + 2 SiH4(g) → NiSi2(s) + 2 CH3NC(CH3)NCH2(g) + 5 H2(g)", "electronic energy, and free energy at 200, 300 and 400 °C with each gas at 1 bar, in eV": {"rev-vdW-DF2": [0.4, -2.35, -2.83, -3.33], "r²SCAN+rVV10": [0.71, -2.04, -2.53, -3.02], "optB88-vdW": [0.73, -2.03, -2.51, -3.01], "RPBE": [0.52, -2.24, -2.72, -3.21]}, "agreement": "The functionals agree on the sign at 300 °C, where they differ by up to 0.32 eV, or 12% of its mean size.", "by_other_methods": {"about": "Enthalpy at 298 K, partly from measurement. The gases and the solid's free atoms are in each method, in Gaussians, with rev-vdW-DF2's vibrations. The atoms condense by their elements' measured enthalpies of sublimation (CRC Handbook, 2000), and a compound forms from its elements in rev-vdW-DF2. It has no spin–orbit coupling, whose lowering of a heavy atom would put deposition further downhill. No rate or simulation uses it. Against the tabulated enthalpies of 12 reductions of gaseous halides and oxides by H₂, the mean absolute error was 0.46 eV (20% of the mean size) in ωB97M-V, 0.55 (23%) in ωB97M(2) and 0.35 (15%) in CCSD(T). So ωB97M-V missed our pass mark (0.5 eV and 15%). On the 26 reactions by which the slabs' methods were checked, the mean absolute error was 0.72 eV (21% of the mean size) in ωB97M-V, 0.85 (25%) in ωB97M(2) and 0.32 (9.4%) in CCSD(T). On the 3 that burn ligands, the mean absolute error was 1.68 eV (2.7% of the mean size) in ωB97M-V, 1.68 (2.7%) in ωB97M(2) and 0.32 (2.1%) in CCSD(T) (on the 1 that gave a value). No scored case had Rh or Ir. The double hybrid ωB97M(2) can break down on Ni and Co complexes: it gives 4.0 eV for Ni(CO)4 → Ni + 4 CO, over twice CCSD(T)'s 1.9. No scored case had Co.", "enthalpy_at_25_°C_eV": {"CCSD(T)": 0.22, "ωB97M-V": 0.01, "ωB97M(2)": 0.88}}}, "doses": [{"dose": "Ni(Me-amd)2", "sum": "1/3 NiSi2(s) + Ni(Me-amd)2(g) → 2/3 Ni2Si(s) + 2 CH3NC(CH3)NCH2(g) + H2(g)", "steps": [{"step": "Ni(Me-amd)2(g) → Ni(Me-amd)2*", "rev-vdW-DF2": [-4.35, 0.0, 3.7, 3.7, 3.7], "r²SCAN+rVV10": [-4.62, 0.0, 3.7, 3.7, 3.7], "optB88-vdW": [-4.39, 0.0, 3.7, 3.7, 3.7], "RPBE": [-1.92, 0.0, 3.7, 3.7, 3.7]}, {"step": "Ni(Me-amd)2* → Ni(Me-amd)* + Me-amd*", "note": "Its lowest proposed path had no saddle. Any further barrier is the height of a pose on that path over the lowest one.", "rev-vdW-DF2": [-0.32, 0.0, 13.0, 13.1, 13.0], "r²SCAN+rVV10": [-0.47, 0.0, 13.0, 13.1, 13.1], "optB88-vdW": [-0.27, 0.0, 13.0, 13.1, 13.1], "RPBE": [-0.55, 0.0, 13.0, 13.1, 13.1], "log10_prefactor": 13.1}, {"step": "Ni(Me-amd)* → Ni* + Me-amd*", "rev-vdW-DF2": [0.11, 0.4, 8.8, 9.5, 10.0], "r²SCAN+rVV10": [0.2, 0.48, 7.9, 8.8, 9.4], "optB88-vdW": [0.05, 0.36, 9.2, 9.8, 10.3], "RPBE": [0.02, 0.26, 10.3, 10.7, 11.1], "bonds_at_the_saddle": "Ni–N 2.76 Å", "log10_prefactor": 13.0}, {"step": "Me-amd* → CH3NC(CH3)NCH2* + H*", "times": "2", "rev-vdW-DF2": [0.19, 0.84, 5.5, 6.8, 7.8], "r²SCAN+rVV10": [0.16, 0.83, 5.7, 7.0, 7.9], "optB88-vdW": [0.27, 0.96, 4.3, 5.8, 6.9], "RPBE": [0.27, 0.94, 4.5, 6.0, 7.1], "bonds_at_the_saddle": "C–H 1.55 Å", "log10_prefactor": 14.2}, {"step": "CH3NC(CH3)NCH2* → CH3NC(CH3)NCH2(g)", "times": "2", "rev-vdW-DF2": [2.77, 2.77, -9.8, -4.9, -1.4], "r²SCAN+rVV10": [3.11, 3.11, -13.5, -7.9, -4.0], "optB88-vdW": [2.75, 2.75, -9.6, -4.7, -1.3], "RPBE": [1.47, 1.47, 4.0, 6.5, 8.3], "log10_prefactor": 19.4}, {"step": "2 H* → H2*", "rev-vdW-DF2": [-0.04, 0.4, 9.3, 10.1, 10.7], "r²SCAN+rVV10": [-0.05, 0.37, 9.7, 10.4, 10.9], "optB88-vdW": [-0.09, 0.4, 9.4, 10.2, 10.7], "RPBE": [-0.01, 0.47, 8.7, 9.6, 10.2], "bonds_at_the_saddle": "H–H 1.59 Å", "log10_prefactor": 13.7}, {"step": "H2* → H2(g)", "rev-vdW-DF2": [0.58, 0.58, 9.0, 9.9, 10.6], "r²SCAN+rVV10": [0.73, 0.73, 7.4, 8.6, 9.5], "optB88-vdW": [0.52, 0.52, 9.7, 10.5, 11.1], "RPBE": [0.37, 0.37, 11.2, 11.7, 12.1], "log10_prefactor": 15.0}, {"step": "Ni* → Ni(s)", "reaction_energy_eV": {"rev-vdW-DF2": -0.06, "r²SCAN+rVV10": -0.2, "optB88-vdW": -0.02, "RPBE": 0.08}}, {"step": "2/3 NiSi2(s) → 1/3 Ni2Si(s) + Si*", "times": "2", "reaction_energy_eV": {"rev-vdW-DF2": -0.32, "r²SCAN+rVV10": -0.2, "optB88-vdW": -0.32, "RPBE": -0.39}}, {"step": "1/2 Ni(s) + Si* → 1/2 NiSi2(s)", "times": "2", "reaction_energy_eV": {"rev-vdW-DF2": -0.05, "r²SCAN+rVV10": -0.16, "optB88-vdW": -0.03, "RPBE": 0.04}}]}, {"dose": "SiH4", "sum": "2/3 Ni2Si(s) + 2 SiH4(g) → 4/3 NiSi2(s) + 4 H2(g)", "steps": [{"step": "SiH4(g) → SiH4*", "times": "2", "rev-vdW-DF2": [-1.7, 0.0, 5.2, 5.1, 5.1], "r²SCAN+rVV10": [-2.01, 0.0, 5.2, 5.1, 5.1], "optB88-vdW": [-1.55, 0.0, 5.2, 5.1, 5.1], "RPBE": [-1.1, 0.0, 5.2, 5.1, 5.1]}, {"step": "SiH4* → SiH3* + H*", "times": "2", "rev-vdW-DF2": [-0.44, 0.1, 12.1, 12.2, 12.3], "r²SCAN+rVV10": [-0.53, 0.15, 11.6, 11.8, 12.0], "optB88-vdW": [-0.3, 0.09, 12.2, 12.3, 12.4], "RPBE": [-0.38, 0.02, 13.0, 13.0, 13.0], "bonds_at_the_saddle": "Si–H 2.10 Å", "log10_prefactor": 13.1}, {"step": "SiH3* → SiH2* + H*", "times": "2", "rev-vdW-DF2": [0.37, 0.37, 9.9, 10.5, 11.0], "r²SCAN+rVV10": [0.43, 0.43, 9.4, 10.1, 10.7], "optB88-vdW": [0.39, 0.41, 9.6, 10.3, 10.8], "RPBE": [0.35, 0.37, 9.9, 10.5, 11.0], "bonds_at_the_saddle": "Si–H 2.37 Å", "log10_prefactor": 13.8}, {"step": "SiH2* → SiH* + H*", "times": "2", "rev-vdW-DF2": [0.03, 0.34, 10.3, 10.8, 11.2], "r²SCAN+rVV10": [0.02, 0.41, 9.5, 10.2, 10.7], "optB88-vdW": [0.06, 0.37, 9.9, 10.5, 10.9], "RPBE": [-0.06, 0.3, 10.6, 11.1, 11.5], "bonds_at_the_saddle": "Si–H 2.30 Å", "log10_prefactor": 13.8}, {"step": "SiH* → Si* + H*", "times": "2", "rev-vdW-DF2": [-0.02, 0.22, 11.4, 11.7, 12.0], "r²SCAN+rVV10": [0.17, 0.29, 10.7, 11.1, 11.5], "optB88-vdW": [0.01, 0.29, 10.7, 11.2, 11.5], "RPBE": [-0.05, 0.37, 9.9, 10.5, 10.9], "bonds_at_the_saddle": "Si–H 1.91 Å", "log10_prefactor": 13.7}, {"step": "Ni2Si(s) + Si* → 2 NiSi(s)", "times": "2/3", "reaction_energy_eV": {"rev-vdW-DF2": 0.07, "r²SCAN+rVV10": 0.05, "optB88-vdW": 0.05, "RPBE": 0.2}}, {"step": "NiSi(s) + Si* → NiSi2(s)", "times": "4/3", "reaction_energy_eV": {"rev-vdW-DF2": 0.44, "r²SCAN+rVV10": 0.28, "optB88-vdW": 0.45, "RPBE": 0.49}}, {"step": "2 H* → H2*", "times": "4", "values": "as above"}, {"step": "H2* → H2(g)", "times": "4", "values": "as above"}]}]}, "competing_reactions": {"fastest_steps_of_each_reactant_and_ligand": {"Ni(Me-amd)2*": [{"step": "Ni(Me-amd)2* → Ni(Me-amd)* + Me-amd*", "values": "as above"}, {"step": "Ni(Me-amd)2* → Ni(CH3NC(CH3)NCH2)(Me-amd)* + H*", "rev-vdW-DF2": [0.15, 0.77, 5.9, 7.1, 7.9], "r²SCAN+rVV10": [-0.01, 0.77, 5.9, 7.1, 8.0], "optB88-vdW": [0.25, 0.86, 4.9, 6.3, 7.3], "RPBE": [0.19, 0.98, 3.6, 5.2, 6.3], "bonds_at_the_saddle": "C–H 1.74 Å", "log10_prefactor": 13.9}, {"step": "Ni(Me-amd)2* + H* → Ni(Me-amd)* + HMe-amd*", "note": "Its top is the highest of several saddles.", "rev-vdW-DF2": [-0.4, 0.89, 4.0, 5.6, 6.8], "r²SCAN+rVV10": [-0.53, 0.89, 4.0, 5.6, 6.8], "optB88-vdW": [-0.36, 0.88, 4.1, 5.7, 6.8], "RPBE": [-0.63, 0.76, 5.4, 6.7, 7.7], "bonds_at_the_saddle": "Ni–N 1.96 Å, N–H 1.43 Å", "log10_prefactor": 13.5}, {"step": "Ni(Me-amd)2* → Ni(Me-amd)2(g)", "rev-vdW-DF2": [4.35, 4.35, -24.0, -16.1, -10.6], "r²SCAN+rVV10": [4.62, 4.62, -26.9, -18.5, -12.6], "optB88-vdW": [4.39, 4.39, -24.4, -16.4, -10.8], "RPBE": [1.92, 1.92, 2.0, 5.3, 7.7], "log10_prefactor": 22.2}], "SiH4*": [{"step": "SiH4* → SiH3* + H*", "values": "as above"}, {"step": "SiH4* → SiH4(g)", "rev-vdW-DF2": [1.7, 1.7, -2.0, 1.0, 3.2], "r²SCAN+rVV10": [2.01, 2.01, -5.3, -1.7, 0.8], "optB88-vdW": [1.55, 1.55, -0.4, 2.4, 4.3], "RPBE": [1.1, 1.1, 4.4, 6.3, 7.6], "log10_prefactor": 16.0}], "Me-amd*": [{"step": "Me-amd* → CH3NC(CH3)NCH2* + H*", "values": "as above"}]}, "the_precursor_alone": {"about": "One dose and purge of the precursor on the clean face at 400 °C, in rev-vdW-DF2's simulation.", "gases_given_off_less_taken_up_per_nm2": {"H2(g)": 240000, "CH3NC(CH3)NCH2(g)": 210000, "Ni(Me-amd)2(g)": -130000, "HCN(g)": 110000, "C2H2(g)": 53000, "C2H4(g)": 2600, "HMe-amd(g)": 32}, "left_on_each_nm2": {"C2*": 3.9, "Ni*": 3.9}, "one_of_its_routes": "Ni(Me-amd)2(g) → Ni(s) + 2 CH3NC(CH3)NCH2(g) + H2(g)", "steps": [{"step": "Ni(Me-amd)2(g) → Ni(Me-amd)2*", "values": "as above"}, {"step": "Ni(Me-amd)2* → Ni(Me-amd)* + Me-amd*", "values": "as above"}, {"step": "Ni(Me-amd)* → Ni* + Me-amd*", "values": "as above"}, {"step": "Me-amd* → CH3NC(CH3)NCH2* + H*", "times": "2", "values": "as above"}, {"step": "CH3NC(CH3)NCH2* → CH3NC(CH3)NCH2(g)", "times": "2", "values": "as above"}, {"step": "2 H* → H2*", "values": "as above"}, {"step": "H2* → H2(g)", "values": "as above"}, {"step": "Ni* → Ni(s)", "values": "as above"}]}, "by_thermodynamics": {"about": "Each reactant's most favourable overall reaction by itself or with the film, whatever its rate, among the calculated solids and this network's gases, by rev-vdW-DF2's free energy at 300 °C.", "Ni(Me-amd)2": {"reaction": "15 Ni2Si(s) + Ni(Me-amd)2(g) → Ni31Si12(s) + Si3N4(s) + 7/2 C(s) + 9/2 CH4(g)", "electronic energy, and free energy at 200, 300 and 400 °C with each gas at 1 bar, in eV": {"rev-vdW-DF2": [-8.43, -10.27, -10.58, -10.87], "r²SCAN+rVV10": [-9.16, -11.0, -11.3, -11.6], "optB88-vdW": [-9.36, -11.19, -11.5, -11.8], "RPBE": [-7.14, -8.97, -9.28, -9.58]}, "agreement": "The functionals agree on the sign at 300 °C, where they differ by up to 2.22 eV, or 21% of its mean size."}, "SiH4": {"reaction": "Ni2Si(s) + SiH4(g) → 2 NiSi(s) + 2 H2(g)", "electronic energy, and free energy at 200, 300 and 400 °C with each gas at 1 bar, in eV": {"rev-vdW-DF2": [-0.6, -1.09, -1.18, -1.27], "r²SCAN+rVV10": [-0.51, -1.0, -1.09, -1.19], "optB88-vdW": [-0.48, -0.97, -1.06, -1.16], "RPBE": [-0.32, -0.81, -0.9, -0.99]}, "agreement": "The functionals agree on the sign at 300 °C, where they differ by up to 0.28 eV, or 26% of its mean size."}}, "decomposition_in_the_gas": {"method": "Single points in Gaussian bases in our DFT code, on PBE0-D3(BJ) structures, for the single steps that a search with the learned potential OrbMol-v2 found likeliest. Saddles have transition-state theory's rates, and bonds that break without one a ceiling, from rejoining at every collision. The rates are for 10 Pa of the vapour in 100 Pa of N2, and are forward ones alone, so less is lost where the products rejoin. Surfaces, chains and routes of several steps aren't counted, and can be far faster. Against 5 measured rates of silanes' and aluminium alkyls' eliminations at high pressure, the rates were off by a mean factor of 18.1 in ωB97M-V, 19.8 in PBE0-D3(BJ) and 86.0 in r²SCAN-D4. As free-energy barriers, in ωB97M-V, 8 differences between them of over 0.2 eV (0.68 on average) were 29% off, and 100% had the right sign. So ωB97M-V missed our pass mark (tenfold, with differences under 50% off and 85% right in sign). No transition metal's rate was checked, nor the slowing at low pressure. These rates aren't in the simulation.", "Ni(Me-amd)2": {"fastest_at_400_°C": "Ni(Me-amd)2 → NiH(Me-amd) + CH3NC(CH3)NCH2", "doubts": ["Some of these results are doubtful; see the notes after them."], "log10 of a ceiling on the calculated channels' forward rate per second at 200, 300 and 400 °C": {"ωB97M-V": [-7.4, -2.3, 1.3], "PBE0-D3(BJ)": [-8.8, -3.4, 0.4], "r²SCAN-D4": [-7.5, -3.5, -0.3], "ωB97M(2)": [-10.5, -4.7, -1.8], "CCSD(T)": [-9.3, -5.1, -1.8]}, "notes_on_the_results": {"doubts": ["The fastest channel, Ni(Me-amd)2 → NiH(Me-amd) + CH3NC(CH3)NCH2, needs a change of spin, so its real rate may be lower by many powers of ten.", "ωB97M-V's energy of Ni(Me-amd)2 → NiH(Me-amd) + CH3NC(CH3)NCH2 is 43 kJ/mol below CCSD(T)'s 326 (both electronic), so the main value is unsure.", "The energy of Ni(Me-amd)2 → NiH(Me-amd) + CH3NC(CH3)NCH2 by ωB97M(2) lies 43 kJ/mol outside the other functionals' 283 to 305 (all electronic). Either side may be wrong."]}}, "SiH4": {"fastest_at_400_°C": "SiH4 → SiH2 + H2", "doubts": ["This molecule is one of the check's. At 837 °C and high pressure, ωB97M-V's rate for single molecules is 7.4 times too slow."], "log10 of the calculated channels' forward rate per second at 200, 300 and 400 °C": {"ωB97M-V": [-13.9, -9.4, -6.3], "PBE0-D3(BJ)": [-14.8, -10.2, -6.9], "r²SCAN-D4": [-15.2, -10.5, -7.2], "ωB97M(2)": [-14.9, -10.2, -7.0], "CCSD(T)": [-14.4, -9.8, -6.7]}}}}, "simulated_growth": {"about": "Simulated every 25 °C. Growth is the metal's atoms a nm² in the last cycle, and counts from 0.15. It's unlimited, as in chemical vapour deposition, if it's over 30 or if a dose of the precursor by itself still deposits over a quarter as much after 200 to 1,900 s of it, on the shared steps, which lack any traps or routes that this cycle's add. That deposit may then still be changing, by tenfold or more. What one reactant deposits otherwise is named at about that share, and etching is a net loss of the metal. Such rates assume an endless supply of gas. Self-limited growth needn't be saturated, since the cycle may clear the residues that stop a reactant by itself. A window is where growth is self-limited, the metal's share of the deposit is within 9 at.% of the film's, the precursor doesn't go on depositing with its residues, and no foreign solid is named. One is named only if it's favoured at the end of every dose (in unlimited growth, of the precursor's), among the elements and the incomplete set of compounds, nearly all binary, that were calculated. The face also has to hold over one atom a nm² of each of its foreign elements, even if only in whole ligands, so a solid may be favoured within a window too. Of several, the one that gains most for each of its atoms is named, though another may be more stable. All four functionals put every checked deposition from a halide, a carbonyl or RuO4 too far uphill, by about half of its enthalpy's mean size, so a lack of growth, or etching, may be false even where they agree.", "doubt": "Any metal from the precursor by itself grows at this compound face's rates, though it would soon cover the face, so such growth may be false. As the precursor lands, a ligand already lets go of much of its hold on the metal, so its binding includes that, and its first barriers aren't those of the whole molecule. Whether a search finds such a form is partly chance, and can make similar precursors' binding differ by over 2 eV. The precursor's carbon has no sink in the model's main runs, so any that stays shuts the face, and limits the growth by assumption. A lack of deposition by the precursor alone, or a window's upper end, is therefore no sign that it's stable. In the other limit, if its carbon can also become graphite with no barrier, which may be too easy, the precursor alone first goes on depositing at 50 °C in rev-vdW-DF2. Only bare C atoms and chains become graphite, so any other fragments can jam the face, and delay that by over 100 K. In rev-vdW-DF2 the equations couldn't be integrated at some temperatures up to 400 °C, which count as giving no growth. In rev-vdW-DF2 at 125 to 150 °C a dose converts or removes nearly all of the main solid in the one layer within reach, so with a deeper reach it might go on. Near or below the simulated amounts of Si*, DFT's layers rebuild the face or react, so their saturation is unsure, and a real face may go on reacting.", "rev-vdW-DF2": {"outcomes": {"50 to 75 °C": "unlimited growth, off the film's composition", "100 °C": "the equations couldn't be integrated", "125 °C": "unlimited growth, off the film's composition, with solid Si3N4 favoured; a dose converts or removes nearly all of the main solid within reach, so the amounts may depend on that assumed depth", "150 °C": "unlimited growth, off the film's composition, with solid C favoured; a dose converts or removes nearly all of the main solid within reach, so the amounts may depend on that assumed depth", "175 °C": "unlimited growth, off the film's composition, with solid Si3N4 favoured", "200 to 650 °C": "unlimited growth, off the film's composition, with solid C favoured"}, "°C": [150, 200, 250, 300, 350, 400], "Ni in a cycle": [31000, 160000, 150000, 140000, 140000, 130000], "Si in a cycle": [61000, 310000, 300000, 290000, 280000, 270000], "Ni from the precursor alone, with no sink for its carbon": [21000, 160000, 150000, 140000, 140000, 130000], "Ni from the precursor alone, if its residues can form solids, and its carbon graphite, with no barrier": [38000, 160000, 150000, 140000, 140000, 130000], "C left in broken ligands by its first dose": [12, 8.3, 8.5, 8.1, 7.8, 7.8]}, "r²SCAN+rVV10": {"outcomes": {"50 to 100 °C": "unlimited growth, off the film's composition", "125 °C": "unlimited growth, off the film's composition, with solid Si3N4 favoured", "150 °C": "unlimited growth, off the film's composition, with solid Si3N4 favoured; a dose converts or removes nearly all of the main solid within reach, so the amounts may depend on that assumed depth", "175 °C": "unlimited growth, off the film's composition, with solid C favoured; a dose converts or removes nearly all of the main solid within reach, so the amounts may depend on that assumed depth", "200 °C": "unlimited growth, off the film's composition, with solid Si3N4 favoured", "225 to 650 °C": "unlimited growth, off the film's composition, with solid C favoured"}, "°C": [100, 150, 200, 250, 300, 350, 400], "Ni in a cycle": [50, 380, 15000, 86000, 130000, 130000, 130000], "Si in a cycle": [100, 750, 31000, 170000, 260000, 260000, 270000], "Ni from the precursor alone, with no sink for its carbon": [56, 170, 15000, 86000, 130000, 130000, 130000], "Ni from the precursor alone, if its residues can form solids, and its carbon graphite, with no barrier": [56, 280, 15000, 86000, 130000, 130000, 130000], "C left in broken ligands by its first dose": [16, 12, 8.1, 8.1, 8.8, 8.9, 8.5]}, "optB88-vdW": {"outcomes": {"50 to 100 °C": "unlimited growth, off the film's composition", "125 to 150 °C": "unlimited growth, off the film's composition, with solid Si3N4 favoured", "175 to 650 °C": "unlimited growth, off the film's composition, with solid C favoured"}, "°C": [100, 150, 200, 250, 300, 350, 400], "Ni in a cycle": [500, 8400, 76000, 150000, 140000, 140000, 130000], "Si in a cycle": [1000, 17000, 150000, 300000, 290000, 280000, 270000], "Ni from the precursor alone, with no sink for its carbon": [500, 8400, 76000, 150000, 140000, 140000, 130000], "Ni from the precursor alone, if its residues can form solids, and its carbon graphite, with no barrier": [500, 8400, 76000, 150000, 140000, 140000, 130000], "C left in broken ligands by its first dose": [18, 11, 5.0, 5.0, 4.6, 4.5, 4.6]}, "RPBE": {"outcomes": {"50 to 225 °C": "unlimited growth, off the film's composition", "250 to 275 °C": "unlimited growth, off the film's composition, with solid C favoured", "300 to 650 °C": "unlimited growth, off the film's composition"}, "°C": [100, 150, 200, 250, 300, 350, 400], "Ni in a cycle": [1900, 28000, 160000, 150000, 140000, 140000, 130000], "Si in a cycle": [3800, 56000, 180000, 170000, 160000, 150000, 150000], "Ni from the precursor alone, with no sink for its carbon": [1900, 28000, 160000, 150000, 140000, 140000, 130000], "Ni from the precursor alone, if its residues can form solids, and its carbon graphite, with no barrier": [1900, 28000, 160000, 150000, 140000, 140000, 130000], "C left in broken ligands by its first dose": [0.17, 0, 0, 0, 0, 0, 0]}, "rev-vdW-DF2, if every adsorbate crowds every other": {"50 to 125 °C": "no growth of Ni2Si", "150 °C": "no growth of Ni2Si, with solid C favoured", "175 to 275 °C": "no growth of Ni2Si", "300 to 650 °C": "unlimited growth, off the film's composition, with solid C favoured"}}, "one_simulated_cycle": {"about": "Cycle 100 of rev-vdW-DF2's simulation at 50 °C, on each nm². Only the largest amounts are given.", "doses": [{"dose": "Ni(Me-amd)2", "gases_given_off_less_taken_up": {"CH3NC(CH3)NCH2(g)": 160, "Ni(Me-amd)2(g)": -84, "H2(g)": 83, "HMe-amd(g)": 0.018}, "left_after_its_purge": {"CH3NC(CH3)NCH2*": 4.0, "SiN(C(CH3)(NCH3))(CH3)*": 3.0, "Ni*": 2.0}, "change_in_solids": {"Ni(s)": 42, "Ni2Si(s)": 21, "NiSi2(s)": -5.0, "Ni3Si(s)": 0.27, "Ni31Si12(s)": 0.063}}, {"dose": "SiH4", "gases_given_off_less_taken_up": {"H2(g)": 340, "SiH4(g)": -170, "CH3NC(CH3)NCH2(g)": 3.0}, "left_after_its_purge": {"Si*": 15, "CH3NC(CH3)NCH2*": 4.0, "CH2NC(CH3)NC*": 0.069}, "change_in_solids": {"NiSi2(s)": 89, "Ni(s)": -42, "Ni2Si(s)": -21, "Ni3Si(s)": -0.27, "Ni31Si12(s)": -0.063}}]}, "simulated_window_up_to_400_°C": {"rev-vdW-DF2": "none", "r²SCAN+rVV10": "none", "optB88-vdW": "none", "RPBE": "none", "agreement": "No functional has one.", "rev-vdW-DF2, if every adsorbate crowds every other": "none"}}